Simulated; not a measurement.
{"reaction": "BFCl2 → BFCl + Cl", "what": "Loss of Cl from dichlorofluoroborane as a radical, in the gas", "about": "Each species is calculated as one uncharged molecule in vacuum, in its lowest form found, whatever its form in a real solid, liquid or vapour. Molecules are chosen to fill series, and some have never been made.", "series": ["Loss of Cl from MFCl2 as a radical, in the gas", "Loss of X from BFX2 as a radical, in the gas", "Loss of Cl from BCl2Z as a radical, in the gas", "Loss of Cl from BClₙF₃₋ₙ as a radical, in the gas"], "method": {"program": "The DFT code, in Gaussian basis sets, with all electrons and scalar relativity (X2C).", "structures": "Shapes, conformers and spins were searched with the learned potential OrbMol-v2. The lowest few of each spin were then relaxed in PBE0-D3(BJ), which also gave the harmonic vibrations. That used x2c-TZVPPall on C and H, and the energies' basis on other atoms.", "energies": "Single points on those structures, each with a search for lower electronic states, in x2c-TZVPPall (quadruple zeta from K on) with added diffuse functions, and with no counterpoise correction. Open shells are unrestricted, and so is a singlet where that lowers it. Each species has the spin that is lowest in ωB97M-V, which is the main method. ωB97M(2) is a double hybrid.", "CCSD(T)": "On restricted Hartree–Fock orbitals, in x2c-TZVPPall, plus MP2's change on going to x2c-QZVPPall with added diffuse functions. Hf to Hg instead have cc-pwCVTZ-PP and cc-pwCVQZ-PP, with core potentials. The valence is correlated, with any shells just under it, and the rest is frozen. It isn't extrapolated to a complete basis.", "thermal_terms": "An ideal gas at 1 bar, of rigid rotors with PBE0-D3(BJ)'s unscaled harmonic vibrations. The entropy of modes under about 100 cm⁻¹ is damped by Grimme's formula. Only one conformer counts, so entropies and free energies of floppy molecules are rough. All the methods share these terms, and the spin–orbit shift.", "charges_and_bond_orders": "Intrinsic charges and spin populations come from the DFT code's own form of intrinsic atomic orbitals, and bond orders are Wiberg–Mayer indices in similar orbitals.", "spin_orbit_coupling": "Only degenerate radicals' first-order lowering is counted, from their PBE0 orbitals, or for a free atom from the DFT code's built-in PBE atom."}, "check_against_measurements": "This reaction counts as unchecked, as the check had too few cases like it. On 36 measured main-group bond enthalpies (nearly all to H, halogens or alkyls, and none of them to Ga or In), ωB97M-V is off by a mean of 10 kJ/mol (3.1%), and passes the marks that were set beforehand.", "check_of_the_search": "Of 139 random reactions that were searched again, with 2.5 times the effort and other random starts, 0 of 263 species and 2 of 32 saddles came out over 4 kJ/mol lower. The largest fall in a barrier was 41 kJ/mol (13%). The reaction enthalpies moved by a mean of 0.1 kJ/mol (0.04%). That leaves out 1 whose repeat hadn't ended.", "products_less_reactants": {"enthalpy_at_298_K_kJ_per_mol": {"ωB97M-V": 511.9, "PBE0-D3(BJ)": 497.1, "r²SCAN-D4": 491.7, "ωB97M(2)": 505.3, "CCSD(T)": 497.5}, "agreement": "The 5 values agree on its sign. They span 20 kJ/mol, or 4% of ωB97M-V's.", "its_parts_kJ_per_mol": {"ωB97M-V electronic energy": 520.6, "spin–orbit shift": -3.7, "PBE0-D3(BJ) zero-point energy": -9.1, "heating to 298 K": 4.1}, "PBE0-D3(BJ)_entropy_at_298_K_J_per_mol_K": 142, "ωB97M-V_Gibbs_energy_at_1_bar_kJ_per_mol": {"298 K": 469, "500 K": 441, "700 K": 412}, "D3(BJ)_dispersion's_part_of_PBE0's_value_kJ_per_mol": 3.9}, "the_broken_bond_in_PBE0-D3(BJ)": {"ligand": "Cl", "distances_Å": {"B–Cl": 1.739}, "bond_order": 1.21, "relaxed_force_constant_N_per_m": 370, "ligand's_intrinsic_charge_e": -0.07, "ligand's_Bader_charge_e": -0.7, "electronic_energy_to_part_the_unrelaxed_fragments_kJ_per_mol": 506, "their_relaxation_afterwards_kJ_per_mol": {"the rest": -1, "the ligand": 0}}, "ceilings_on_the_rate": {"method": "A rough ceiling, as no path was searched: the equilibrium constant, times the rate at which the two products would rejoin if every collision of hard spheres 5 Å across did so, and at most kT/h. A barrier to rejoining, a change of spin or the need to line up makes the real rate lower, perhaps by powers of ten. It's the forward rate alone, in the high-pressure limit, so a small molecule at a reactor's pressure can be far slower, and a surface far faster. The rates aren't checked against measurements, and an error of 10 kJ/mol changes one 8-fold at 300 °C. The methods share their entropies, whose error can be tenfold too, and isn't in the spread.", "200 °C": {"log10_of_the_rate_per_s": {"ωB97M-V": -39.2, "PBE0-D3(BJ)": -37.5, "r²SCAN-D4": -36.9, "ωB97M(2)": -38.4, "CCSD(T)": -37.6}, "spread_across_methods_in_powers_of_ten": 2.2, "in_ωB97M-V": {"set_by": "the products' parting", "ΔH_kJ_per_mol": 513, "log10_of_the_prefactor_of_exp(−ΔH/RT)_per_s": 17.4}}, "300 °C": {"log10_of_the_rate_per_s": {"ωB97M-V": -29.3, "PBE0-D3(BJ)": -28.0, "r²SCAN-D4": -27.5, "ωB97M(2)": -28.7, "CCSD(T)": -28.0}, "spread_across_methods_in_powers_of_ten": 1.8, "in_ωB97M-V": {"set_by": "the products' parting", "ΔH_kJ_per_mol": 513, "log10_of_the_prefactor_of_exp(−ΔH/RT)_per_s": 17.4}}, "400 °C": {"log10_of_the_rate_per_s": {"ωB97M-V": -22.4, "PBE0-D3(BJ)": -21.3, "r²SCAN-D4": -20.9, "ωB97M(2)": -21.9, "CCSD(T)": -21.3}, "spread_across_methods_in_powers_of_ten": 1.6, "in_ωB97M-V": {"set_by": "the products' parting", "ΔH_kJ_per_mol": 513, "log10_of_the_prefactor_of_exp(−ΔH/RT)_per_s": 17.4}}}, "species": [{"species": "BFCl2", "name": "dichlorofluoroborane", "formula": "BCl2F", "spin": "singlet", "starts_relaxed": {"by the learned potential": 16, "by DFT, until clearly higher": 3}, "in_PBE0-D3(BJ)": {"bonds_to_the_centre": [{"ligand": "F", "count": 1, "distances_Å": {"B–F": 1.31}, "bond_order": 0.99, "relaxed_force_constant_N_per_m": 697, "ligand's_intrinsic_charge_e": -0.33}, {"ligand": "Cl", "count": 2, "distances_Å": {"B–Cl": 1.739}, "bond_order": 1.21, "relaxed_force_constant_N_per_m": 370, "ligand's_intrinsic_charge_e": -0.07}], "angles_degrees": {"Cl–B–Cl": [121], "Cl–B–F": [119]}, "centre's_charge_e": {"intrinsic": 0.47, "Bader": 2.23}, "dipole_moment_D": 0.29, "highest_filled_level_eV": -9.45, "orbital_gap_eV": 8.34, "zero_point_energy_kJ_per_mol": 24.3, "entropy_at_298_K_J_per_mol_K": 287, "strongest_harmonic_infrared_bands_[cm⁻¹,km/mol]": [[364, 6], [525, 18], [564, 4], [1005, 486], [1342, 313]], "atoms_Å": "B 0.000 0.000 0.000; F -1.247 -0.398 -0.054; Cl 0.866 -0.121 1.503; Cl 0.752 0.638 -1.432"}}, {"species": "BFCl", "name": "chlorofluoroboron", "formula": "BClF", "spin": "doublet", "⟨S²⟩_in_ωB97M-V": 0.752, "starts_relaxed": {"by the learned potential": 8, "by DFT, until clearly higher": 3}, "in_PBE0-D3(BJ)": {"bonds_to_the_centre": [{"ligand": "F", "count": 1, "distances_Å": {"B–F": 1.3}, "bond_order": 1.08, "relaxed_force_constant_N_per_m": 722, "ligand's_intrinsic_charge_e": -0.31}, {"ligand": "Cl", "count": 1, "distances_Å": {"B–Cl": 1.736}, "bond_order": 1.32, "relaxed_force_constant_N_per_m": 346, "ligand's_intrinsic_charge_e": -0.05}], "angles_degrees": {"Cl–B–F": [123]}, "centre's_charge_e": {"intrinsic": 0.36, "Bader": 1.56}, "centre's_intrinsic_spin_population": 0.88, "dipole_moment_D": 0.15, "highest_filled_level_eV": -6.84, "orbital_gap_eV": 4.67, "zero_point_energy_kJ_per_mol": 15.2, "entropy_at_298_K_J_per_mol_K": 264, "strongest_harmonic_infrared_bands_[cm⁻¹,km/mol]": [[384, 4], [809, 123], [1349, 341]], "atoms_Å": "B 0.000 0.000 0.000; F 0.574 0.322 -1.122; Cl 0.730 -1.070 1.157"}}, {"species": "Cl", "name": "chlorine atom", "formula": "Cl", "smiles": "[Cl]", "spin": "doublet", "⟨S²⟩_in_ωB97M-V": 0.752}], "run_times": ["search over shapes, conformers and spins, with the learned potential OrbMol-v2, 2 runs (3 to 4 atoms): 11 to 12 s each on 4 vCPUs (AMD EPYC).", "PBE0-D3(BJ) relaxations and vibrations, in the DFT code, 3 runs (1 to 4 atoms): 5 to 48 s each on 4 vCPUs (AMD EPYC, Intel Xeon).", "single points in four functionals, with PBE0's charges and bond orders, in the DFT code, 3 runs (1 to 4 atoms): 7 to 16 s each on 4 vCPUs (AMD EPYC, Intel Xeon).", "CCSD(T) in a triple-zeta basis, and MP2 in a quadruple-zeta one, in the DFT code, 3 runs (1 to 4 atoms): 4 to 12 s each on 4 vCPUs (AMD EPYC).", "PBE0-D3(BJ) single points of the two unrelaxed fragments, in the DFT code (3 atoms): 6 s on 4 vCPUs (AMD EPYC)."]}